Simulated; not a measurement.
{"formula": "Si", "space_group": "P2_1/m", "property": "effective masses", "method": {"name": "r²SCAN without spin–orbit coupling or phonons, as the bare bands' conductivity masses, averaged over each edge's carriers at 300 K", "program": "The DFT code and BoltzTraP2 26.3.1", "known_error": "In our tests against HSE06 with spin–orbit coupling, r²SCAN's mean masses were 8% off for the electrons of 12 semiconductors and 13% off for the holes of nine, which were mostly too light."}, "notes": ["A carrier's mass is the harmonic mean over directions.", "The distance to the next band is the least at one k-point, among the states within 0.1 eV of the edge.", "Coordinates of k are in the reciprocal axes of the conventional cell."], "caution": "The crystal's structure or ground state is in some doubt; see the notes after the results.", "structure": {"cell": {"a": 6.631, "b": 3.844, "c": 14.768, "beta": 98.49}, "sites": [["Si", "2e", 0.011, 0.25, 0.2871], ["Si", "2e", 0.2303, 0.25, 0.9219], ["Si", "2e", 0.2835, 0.25, 0.0832], ["Si", "2e", 0.4811, 0.25, 0.6951], ["Si", "2e", 0.5367, 0.25, 0.8586], ["Si", "2e", 0.7081, 0.25, 0.3538], ["Si", "2e", 0.8102, 0.25, 0.6527], ["Si", "2e", 0.8944, 0.25, 0.5021], ["Si", "2e", 0.9581, 0.25, 0.1277]], "relaxed_in": "r²SCAN", "starting_structure": "a calculated one from the Open Quantum Materials Database"}, "values": {"electron_mass_mₑ": 0.34, "electron_masses_by_direction_mₑ": {"along b": 0.13, "at 4° from [10−1]": 1.1, "at 27° from the normal to the bc plane": 8.3}, "electron_density_of_states_mass_mₑ": 1.8, "effective_density_of_conduction_states_at_300_K_per_cm3": 6.1e+19, "conduction_bottom_at": "zone-boundary point k = (0.5, 0, −0.5)", "distance_to_the_next_conduction_band_eV": 0.08, "hole_mass_mₑ": 0.59, "hole_masses_by_direction_mₑ": {"along b": 0.34, "along a": 0.55, "normal to the ab plane": 3.2}, "hole_density_of_states_mass_mₑ": 0.98, "effective_density_of_valence_states_at_300_K_per_cm3": 2.4e+19, "valence_top_at": "Γ", "distance_to_the_next_valence_band_eV": 0.0}, "measured": ["Measured on Si (phase not stated): electron mass 0.19 m_e (light electrons (smaller of two masses)).", "Measured on Si (Fd-3m): electron mass 0.26 mₑ (a conductivity mass).", "Measured on Si (phase not stated): electron mass 0.19 m_e (smallest effective mass).", "Measured on Si (phase not stated): electron mass 0.19 m_e (lowest value of the anisotropic mass).", "Measured on Si (Fd-3m): hole mass 0.49 m_e (300 K).", "Measured on Si (phase not stated): hole mass 0.16 m_e (smallest effective mass).", "Measured on Si (diamond, Fd-3m): hole mass 0.52 m_e (300 K).", "Measured on Si (Fd-3m): hole mass 0.537 m_e.", "Measured on Si (phase not stated): hole mass 0.16 m_e (lowest hole mass)."], "ground_state": {"method": "r²SCAN", "program": "dft", "energy_above_hull_meV_per_atom": 37, "magnetic_order": "none"}, "notes_on_the_results": {"notes": ["The conduction band comes within 0.02 eV of its bottom at Γ too.", "The remaining notes are on the crystal's structure and ground state.", "Another structure of this formula, a measured one (COD 4104917) in space group Fd-3m, lies 37 meV per atom below the crystal.", "At its size, the gap in r²SCAN is typically 20 to 40% too narrow, by our tests, and can be under half the real one."]}, "run_times": {"this_property": ["r²SCAN single point with band energies, 6 runs (18 atoms, 30 k-points): from 7 s (bands at 46 k-points) to 21 s (bands at 320 k-points) on 16 vCPUs (AMD EPYC), summing to 90 s.", "BoltzTraP2, band interpolation and Boltzmann transport (18 atoms, 9 bands, 803 irreducible k-points): 27 s on 4 vCPUs (AMD EPYC).", "Together these used 26 vCPU-minutes."]}}